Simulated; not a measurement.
{"formula": "Ba2Ag5Zn5", "space_group": "Pmmm", "property": "optical response and colour of a metal", "method": {"name": "r²SCAN", "program": "dft", "known_error": "In our tests on 21 metals, its reflectance near 633 nm missed the measured one by 4 percentage points in the median, but by 19 to 28 in copper, TiN and AuAl₂, and in an earlier test by 38 in VN."}, "notes": ["The spectrum is that of independent particles, without local fields or spin–orbit coupling. The free electrons' damping isn't calculated, but taken as 0.1 eV. The transitions between bands are smeared by 0.1 eV, and their lifetimes, which would smooth peaks and dips, are left out.", "A reflectance is a flat surface's at normal incidence, and the colour is that of its mirror reflection in daylight. They and ε are means over polarisations. The film is free-standing and has that mean ε, and the sunlight is AM1.5G. The sphere is far smaller than the wavelength, and a value for a range is a mean over photon energy.", "r²SCAN puts the filled d bands of Ag too high, so any transitions from them begin too low, in a true metal by some tenths of an eV.", "The lowest plasmon is taken as the first energy at which ε₁ rises through zero with an ε₂ under 2, or under 5 if that zero is sharp. The strongest peak of energy loss can lie far higher. Over 8 eV ε₁ often grazes zero, so the plasmon can be many eV wide, and another zero could have counted. Its energy hasn't been tested against measurement."], "values": {"unscreened_plasma_energy_of_free_electrons_eV": 5.15, "least_unscreened_plasma_energy_over_polarisations_eV": 3.94, "polarisation_of_plasmon_and_onset": "along a", "lowest_plasmon_eV": 8.38, "interband_onset_eV": null, "reflectance_percent": {"450 nm": 69, "550 nm": 70, "633 nm": 72, "650 nm": 71}, "permittivity_at_633_nm": {"ε1": -13, "ε2": 14}, "interband_ε2": {"0.5 eV": 73, "0.75 eV": 52, "1 eV": 34, "1.25 eV": 23, "1.5 eV": 17, "2 eV": 13, "3 eV": 4.7, "5 eV": 4.7}, "plasmonic_quality_−ε1/ε2_at_633_nm": 0.94, "colour_CIELAB": {"L*": 88, "a*": 0, "b*": 2, "C*": 2}, "sunlight_absorbed_by_an_opaque_piece_percent": 26, "daylight_through_a_10_nm_film_percent": 33, "width_of_hyperbolic_range_eV": 0.0, "absorption_of_a_small_sphere_in_water_um2_per_um3": {"400 to 700 nm": 25, "700 to 1350 nm": 3.8}, "mean_interband_ε2_from_800_to_2500_nm": 37}, "structure": {"cell": {"a": 4.456, "b": 5.614, "c": 10.234}, "sites": [["Ba", "1a", 0, 0, 0], ["Ba", "1g", 0, 0.5, 0.5], ["Ag", "1d", 0.5, 0, 0.5], ["Ag", "2q", 0, 0, 0.3193], ["Ag", "2r", 0, 0.5, 0.1721], ["Zn", "1f", 0.5, 0.5, 0], ["Zn", "4v", 0.5, 0.2495, 0.2463]], "relaxed_in": "r²SCAN", "starting_structure": "a calculated one from the Alexandria database"}, "ground_state": {"method": "r²SCAN", "program": "dft", "energy_above_hull_meV_per_atom": 61, "magnetic_order": "none"}, "notes_on_the_results": {"notes": ["The free electrons' plasma energy is 5.15 eV (6.4 along a, 4.8 along b and 3.9 along c). The plasmon is given for light polarised along a, where the crystal conducts best. That polarisation's ε₁ first rises through zero at 4.01 eV, but with an ε₂ of 3.1 that is too damped to count as a plasmon. With such a loss a zero counts only if its width is under a fifth of its energy, and this one's width is 1.89 eV. The lowest zero that is sharp, or has little loss, is the plasmon at 8.38 eV.", "Up to 8 eV, the mean ε₂ of the transitions between bands has a local peak of 4.8 at 4.9 eV. For light polarised along a, the ε₂ of the transitions between bands is already over 1 at 0.3 eV, the lowest energy that is looked at, so no onset is given. A clear window, in which it stays under 1 just above the plasmon, is looked for only where the plasmon lies under 5 eV.", "At 633 nm, by axis, ε is −17 + 7.3i along a, −12 + 18i along b and −9.3 + 16i along c. Depending on the polarisation, it reflects 84% along a, 68% along b and 64% along c, a contrast of 20 points.", "Between 0.5 and 5 eV, a small sphere of it in water absorbs with its most prominent peak at 3.40 eV, where its cross-section for each volume is 110 μm² per μm³ and ε is −3.0 + 2.1i for the polarisation that absorbs most. The sphere's plasmon needs ε₁ near −3.5 and a small ε₂.", "From 4.02 eV to 4.44 eV, ε₁ is negative for one polarisation and positive for another, and that is the widest of several such stretches. But to count as hyperbolic it has to be larger in size than ε₂ in both, and no such range is 0.05 eV wide. Within that stretch it comes nearest at 4.12 eV, where ε is 0.20 + 3.6i along a, −1.2 + 3.6i along b and −0.48 + 4.8i along c."]}, "run_times": {"this_property": ["r²SCAN single point with independent-particle optics (12 atoms, 252 k-points, 126-point k-mesh for the optics, 173 bands, k·p interpolation between the k-points): 3.4 min on 4 vCPUs (Intel Xeon)."]}}